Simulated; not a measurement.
{"film": "amorphous Ga₂O₃", "defect": "one added H", "method": "Plane-wave PAW DFT in VASP 6.6.1, with the potentials In_d, Ga_d_GW, Zn, O and H, at 450 eV, in a periodic amorphous cell of about 72 metal atoms, made self-consistent at the one k-point (¼, ¼, ¼). Each run begins with a rough one in PBEsol, which in a charged cell gives a BRMIX warning, as it starts from neutral atoms. Every run is a single point at a structure that r²SCAN relaxed in our DFT code, in a cell that a learned potential had quenched. A defect's structure is a minimum from a search about one site. It needn't be the lowest there, nor its charge the stable one. The cell has one defect for about 100 O, and a uniform background cancels any charge. Its O are matched to the perfect film's by the least movement, which also names any vacant site, and a distance from the defect is from the nearest of that site and its H. r²SCAN and LAK are meta-GGAs, and HSE06 is a screened hybrid. A quadrupole coupling, as NMR sees it, is C_Q = eQV_zz/h, where V_zz is the largest principal value in size of the electric field gradient at the nucleus, with the atoms at rest and no spin. η is that tensor's asymmetry, from 0 to 1, and near 1 the sign of C_Q means little. Q is 2.85783 for ²H, −25.58 for ¹⁷O, 772 for ¹¹⁵In, 107 for ⁷¹Ga and 122 for ⁶⁷Zn, in mb (Pyykkö, Mol. Phys. 116, 1328, 2018), the last good to 8%. The cores are frozen, so their polarisation is left out. The atoms described are any H, any hydroxyl's O, the nearest metal to any H on metal and, where electrons are trapped, the nearby metal or pair of metals whose spheres gain most s electrons in r²SCAN. Beside an H, those must also match the metals that hold the electrons in our DFT code. If that leaves no O or no metal, the most changed one is added, which is that within 4 Å whose 1s level the defect moves most, up or down. In, Ga and Zn count as bonded to O within 2.65, 2.35 and 2.5 Å, and to H within 2.45, 2.2 and 2.25, and H to O within 1.3.", "film's_making": "The film is modelled by 8 cubic, periodic and stoichiometric cells of 180 atoms, with no surface and no hydrogen of their own. A learned potential cooled each from a melt, at 10 K/ps from 1,900 to 700 K, at no pressure. r²SCAN relaxed the cells to zero pressure, though a cube keeps a shear stress of about 1 GPa, and aged them: it put a vacancy (neutral, and +2) or a proton at each O, or a hydride beside each metal atom, relaxed, undid that and relaxed again, and kept any form that was over 0.04 eV lower with no O–O or metal–metal bond. A wider search can still find lower ones. A sputtered or ALD film isn't made so, and its structure may differ.", "known_errors": "Against PySCF's r²SCAN with all electrons in 11 small molecules, the gradients at In, Ga and Zn were on average 10 to 12% too small with the usual potentials, and 2 to 4% with semicore ones, which free the next s and p shells. With either they were about 4% too small at O, and 3% too large at H. In four cells of amorphous InGaZnO₄, semicore potentials raised In's by 10%, Ga's by 9% and Zn's by 4%. No value here is corrected for that. In five defects' cells with the usual potentials, a cutoff of 600 eV or four k-points moved an element's in r²SCAN by under 1% on average. No larger cell was tried, and no second code has repeated a film.", "lab_check": "Against seven measured couplings of Zn, Ga and O in crystalline oxides and hydroxides, r²SCAN's median miss was 20%, which misses our bar of 15%, LAK's 20% and HSE06's 18%. r²SCAN's were 20 to 26% too small at three Ga, 43% at the one Zn, and up to 17% too large at three O. With semicore potentials, which we tried afterwards, its median miss was 18%. We found none at In or H, or in a film.", "series": "Quadrupole couplings: added H atoms in amorphous Ga₂O₃", "cell": {"name": "cell 2, site 148, from a later search", "atoms_with_no_defect": "Ga72 O108", "side_Å": 12.88, "film's_density_g/cm³": 5.26}, "charge": "−1", "hydrogen_is": "H on metal", "atoms_within_4_Å_of_the_defect_or_described_below,_by_their_numbers_in_this_cell,_xyz_in_Å": "H 180: 0.00 0.00 0.00; Ga 23: 1.34 0.77 -0.13; O 147: -2.00 0.41 -1.03; O 143: 0.45 1.54 1.87; O 93: 2.33 -0.95 0.52; O 75: 1.80 0.02 -1.87; O 110: 0.11 2.73 -0.46; Ga 31: -1.68 2.18 -0.74; Ga 35: -1.36 1.08 2.32; Ga 22: -1.58 -1.06 -2.27; O 86: -2.37 -0.33 1.83; Ga 8: -3.08 -0.69 0.15; Ga 14: 1.62 -2.74 0.84; O 144: -0.16 -3.14 0.99; O 175: -0.31 -2.51 -2.12; O 127: -2.41 -2.12 -0.87; O 83: -1.90 2.56 1.40; Ga 6: 2.72 -1.58 -1.54; O 88: 2.84 2.09 -0.19; O 134: -0.89 0.24 -3.52; Ga 43: 0.29 3.39 1.45; O 148: 1.44 -0.94 3.31; Ga 19: 1.21 0.91 3.47; Ga 41: -1.09 -3.61 -0.71; Ga 20: 3.06 -0.89 2.30", "about_this_form": ["This form came from a search for H on metal, which usually isn't the lowest at this charge: in r²SCAN a hydroxyl beside a metal–metal bond is often lower."], "nuclei": [{"nucleus": "²H of atom 180", "is": "an H on metal", "neighbours_(and_how_many_O_each_metal_has)": "Ga at 1.55 Å (5 O); nearest O at 2.29 and 2.46 Å", "C_Q_MHz": {"r²SCAN": 0.075, "LAK": 0.078, "HSE06": 0.075}, "η": {"r²SCAN": 0.08, "LAK": 0.08, "HSE06": 0.08}}, {"nucleus": "¹⁷O of atom 143", "is": "the most changed O within 4 Å", "neighbours_(and_how_many_O_each_metal_has)": "Ga at 1.88 Å (5 O), Ga at 1.91 Å (6 O), Ga at 1.93 Å (4 O), Ga at 2.32 Å (5 O)", "from_the_defect_Å": 2.46, "in_the_perfect_film": "Ga at 1.94 Å (5 O), Ga at 1.97 Å (4 O), Ga at 2.03 Å (6 O), Ga at 2.06 Å (5 O)", "moved_from_there_Å": 0.26, "in_the_perfect_film_in_r²SCAN": {"C_Q_MHz": -1.97, "η": 0.81}, "C_Q_MHz": {"r²SCAN": 2.13, "LAK": 2.02, "HSE06": 2.23}, "η": {"r²SCAN": 0.8, "LAK": 0.84, "HSE06": 0.79}}, {"nucleus": "⁷¹Ga of atom 23", "is": "the nearest metal to an H on metal", "neighbours": "O at 1.95, 2.00, 2.09, 2.32 and 2.34 Å; H at 1.55 Å; nearest metal Ga at 3.07 Å", "from_the_defect_Å": 1.55, "in_the_perfect_film": "O at 1.92, 1.93, 2.03, 2.03 and 2.06 Å; nearest metal Ga at 3.06 Å", "moved_from_there_Å": 0.25, "in_the_perfect_film_in_r²SCAN": {"C_Q_MHz": 11.9, "η": 0.9}, "C_Q_MHz": {"r²SCAN": -37.0, "LAK": -37.5, "HSE06": -38.3}, "η": {"r²SCAN": 0.49, "LAK": 0.49, "HSE06": 0.49}}], "other_atoms_within_4_Å": {"columns": "the atom (and its neighbours), its distance from the defect in Å, C_Q in MHz in the perfect film in r²SCAN, the same here in r²SCAN, LAK and HSE06, and η here in r²SCAN", "rows": ["O 147 (Ga3) 2.29 -4.64 5.55 5.34 5.70 0.87", "O 93 (Ga4) 2.57 2.99 3.25 3.07 3.39 0.20", "O 75 (Ga3) 2.60 5.84 5.58 5.27 5.74 0.67", "O 110 (Ga4) 2.77 -2.09 1.79 1.70 1.90 0.70", "Ga 31 (5 O) 2.85 -15.1 14.6 15.0 15.1 0.48", "Ga 35 (4 O) 2.90 35.0 33.9 33.8 35.0 0.26", "Ga 22 (5 O) 2.96 -13.7 -14.7 -14.7 -15.2 0.75", "O 86 (Ga3) 3.01 4.39 4.56 4.10 4.85 0.59", "Ga 8 (5 O) 3.16 -5.3 -6.3 -6.3 -6.6 0.23", "Ga 14 (4 O) 3.29 24.1 22.2 22.3 23.1 0.68", "O 144 (Ga3) 3.30 5.92 6.05 5.63 6.26 0.22", "O 175 (Ga3) 3.30 5.18 5.32 4.96 5.53 0.21", "O 127 (Ga4) 3.33 2.88 2.84 2.59 3.01 0.77", "O 83 (Ga4) 3.48 2.59 -2.66 2.42 -2.83 0.91", "Ga 6 (5 O) 3.50 10.3 12.4 12.6 12.8 0.68", "O 88 (Ga3) 3.53 5.79 6.49 6.20 6.59 0.47", "O 134 (Ga3) 3.64 6.45 6.23 5.95 6.34 0.45", "Ga 43 (6 O) 3.70 -11.7 -19.4 -19.8 -20.0 0.60", "O 148 (Ga3) 3.73 3.98 3.94 3.64 4.18 0.34", "Ga 19 (5 O) 3.79 -16.5 -13.2 -13.4 -13.6 0.55", "Ga 41 (5 O) 3.83 22.7 21.3 21.5 22.0 0.56", "Ga 20 (5 O) 3.93 20.0 16.3 16.2 16.8 0.67"]}, "run_times": ["r²SCAN ground state, with core levels and field gradients, in VASP, 2 runs (180 to 181 atoms): 594 to 804 s each on 16 vCPUs (AMD EPYC).", "LAK ground state, with core levels and field gradients, in VASP (181 atoms): 728 s on 16 vCPUs (Intel Xeon).", "HSE06 ground state, with core levels and field gradients, in VASP (181 atoms): 3,051 s on 16 vCPUs (AMD EPYC)."]}